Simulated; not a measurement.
{"formula": "Li4MnO4", "space_group": "P-1", "property": "refractive index and optical absorption", "method": {"name": "r²SCAN+U by independent particles, moved to HSE06's gap, without excitons, local fields, phonons or spin–orbit coupling", "program": "dft", "known_error": "We have no test on magnets, and in our tests on 54 other crystals with direct gaps over 1.2 eV, it missed the refractive index measured below the gap by 3% on average."}, "notes": ["The onsets share the error of HSE06's gap. In our tests on 44 magnetic insulators of 3d metals, HSE06 missed the measured gap, mostly an edge of absorption, by 0.7 eV on average, and was usually too wide.", "The remaining notes are on the crystal's structure and ground state.", "In our tests on oxides, the gap in r²SCAN with a U missed measured ones by 0.5 eV on average, and was about as often too wide as too narrow.", "r²SCAN+U can choose the wrong magnetic order, or give one to a crystal that really has none."], "caution": "Some of these results are doubtful; see the notes after them.", "values": {"refractive_index_at_long_wavelengths": 1.97, "electronic_permittivity": 3.87, "refractive_index_at_589_nm": 2.06, "refractive_index_at_589_nm_by_polarisation": {"at 26° from a": 1.99, "at 50° from b": 2.05, "at 8° from c": 2.12}, "birefringence_at_long_wavelengths": 0.102, "birefringence_at_589_nm": 0.131, "abbe_number": null, "onset_of_direct_absorption_at_1_per_μm_eV": 2.73, "onset_above_band_gap_eV": 0.33, "onset_of_direct_absorption_at_10_per_μm_eV": 4.13, "direct_absorption_at_589_nm_per_μm": 0, "efficiency_of_an_ideal_solar_cell_0.5_μm_thick_by_direct_absorption_percent": 9.4}, "structure": {"cell": {"a": 4.878, "b": 5.112, "c": 7.586, "alpha": 81.67, "beta": 73.75, "gamma": 63.5}, "sites": [["Li", "2i", 0.2577, -0.0304, 0.4339], ["Li", "2i", 0.2466, 0.2754, 0.0409], ["Li", "2i", 0.4142, 0.5874, 0.2016], ["Li", "2i", 0.2348, 0.4765, 0.5386], ["Mn", "2i", 0.1663, 0.9965, 0.8024], ["O", "2i", -0.0015, 1.2492, 0.625], ["O", "2i", 0.1479, 0.7175, 1.0055], ["O", "2i", 0.6302, 0.2931, 0.3611], ["O", "2i", 0.5057, -0.0603, 0.1877]], "relaxed_in": "r²SCAN+U (U = 1.7 eV on Mn)", "starting_structure": "a guess, made by putting other elements into a known structure and scaling its cell"}, "ground_state": {"method": "r²SCAN+U", "program": "dft", "energy_above_hull_meV_per_atom": 116, "magnetic_order": "ferromagnetic", "kind_of_order_is_decided_in_this_method": false}, "notes_on_the_results": {"notes": ["Every transition is moved up by 1.23 eV, which makes the least direct gap 2.40 eV, as in HSE06. That is also its band gap.", "The transition across r²SCAN+U's least direct gap, at Γ, is weak: its Kane energy 2|p|²/m is 0.06 eV, as a mean over polarisations. The first transition at that point whose mean Kane energy is 1 eV or more lies 2.93 eV higher.", "Direct absorption that is under 1 per μm, but can still matter in a thick piece, begins at the least direct gap of 2.40 eV.", "Some polarisation reaches 1 per μm at 2.44 eV, and at 2.85 eV all of them do, a spread of 0.42 eV. The first polarisation lies at 32° from c and the last at 36° from b, 59° apart. In between, the strongest absorption falls back to 1.9 per μm, at 2.85 eV.", "Up to 9 eV, the mean ε₂, smoothed by 0.1 eV, has a peak of 4.9 at 6.1 eV.", "The mean index rises by 0.0878 from 656 to 486 nm, for an Abbe number of 12.0, which doesn't count, since the crystal absorbs at or near those wavelengths.", "Sunlight (AM1.5G) offers 7.5 mA/cm² above the band gap of 2.40 eV, of which a film 500 nm thick on a mirror, with no reflection at its front, absorbs 4.9. With only the radiative loss of a perfect absorber with that gap, a film's efficiency would be 9.4%. That is as uncertain as the absorption near the edge.", "The shift exceeds the gap that it corrects, so the strength of the absorption near the edge is uncertain. Where that absorption is strong, the index is uncertain too, even at long wavelengths. In a magnet one shift for all transitions is crude, and those within an ion's own shell, which colour many such crystals, are missing.", "The remaining notes are on the crystal's structure and ground state.", "The crystal's relaxation moved far from the starting structure.", "The magnetic order is undecided, since the lowest states are too close to rank with confidence.", "The gap depends on the order: in r²SCAN+U and on the same k-points, another state, with opposed spins and no net moment, has a gap that is 0.16 eV wider."]}, "run_times": {"this_property": ["HSE06 single point with band energies (18 atoms, 60 k-points, bands at 7 k-points, spin-polarised): 51 s on 16 vCPUs (Intel Xeon).", "r²SCAN+U single point with independent-particle optics (18 atoms, 256 k-points, 128-point k-mesh for the optics, 106 bands, k·p interpolation between the k-points, spin-polarised): 69 s on 16 vCPUs (Intel Xeon).", "r²SCAN+U single point with independent-particle optics (18 atoms, 256 k-points, 1 k-point for the optics, 32 empty bands, spin-polarised): 60 s on 16 vCPUs (Intel Xeon).", "Together these used 48 vCPU-minutes."]}}